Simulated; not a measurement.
{"formula": "PbBr2", "space_group": "Cmce", "property": "relaxed structure and ground state", "method": {"name": "revPBE", "program": "dft", "in_general": "The crystal is relaxed with density functional theory in a plane-wave PAW code, using revPBE, a GGA functional, with spin. DFT starts from a learned potential's guess (PET-MAD or PET-OMat) where that lies near the starting structure, and from the starting structure too where the guess goes far. A few collinear magnetic orders are tried wherever a moment survives, and the relaxation keeps the starting symmetry unless such an order lowers it. All this is at 0 K, for perfectly ordered crystals, without zero-point energy, spin–orbit coupling, a Hubbard U or long-range dispersion forces.", "caveats": ["Spin–orbit coupling, which is left out, may narrow this gap. In our tests on 186 insulators with lead, pooled over methods from PBE and r²SCAN to hybrids and G₀W₀, it took 0.3 eV off the gap in the median, and up to 1.4."]}, "values": {"volume_Å3_per_atom": 52.05, "density_g_per_cm3": 3.9, "formation_energy_eV_per_atom": -0.963, "band_gap_eV": 2.81, "least_direct_gap_eV": 3.2, "magnetic_order": "none"}, "structure": {"cell": {"a": 4.57, "b": 7.914, "c": 17.27}, "sites": [["Pb", "4a", 0, 0, 0], ["Br", "8f", 0, 0.1666, 0.4041]], "relaxed_in": "revPBE", "starting_structure": "a measured one from the Crystallography Open Database", "before_relaxation": {"space_group": "Pnma", "cell": {"a": 8.068, "b": 4.767, "c": 9.466}, "sites": [["Pb", "4c", 0.235, 0.25, 0.087], ["Br", "4c", 0.02, 0.25, 0.83], ["Br", "4c", 0.14, 0.25, 0.43]]}}, "measured": ["The calculation began from the structure of COD 9009196 (Wyckoff, Crystal Structures, volume 1, 1963)."], "notes_on_the_results": {"notes": ["Relaxed PbBr₂: space group Cmce, 6 atoms in the primitive cell, 52.05 Å³ per atom, 3.90 g/cm³", "The crystal began in space group Pnma with 12 atoms in the primitive cell, and ended within 0.03 Å of this higher symmetry.", "Neighbours: Pb has 6 Br at 3.11 Å [PbBr₆ octahedron, angles 86 to 94°]. Br has 3 Pb at 3.11 Å.", "The strongest bonds, judged by their lengths, form layers, and the shortest contact between those is Br–Br at 5.79 Å.", "DFT ends in this structure from a learned potential's guess, which lay near the starting structure.", "Formation energy: −0.963 eV per atom, from fcc Pb (space group Fm-3m) and solid Br₂ (space group Cmce).", "Magnetism: no moments survive from a start with parallel spins.", "Band gap (revPBE): 2.81 eV, indirect, from a point near k = (0.66, 0, 0) to Γ. The least direct gap is 3.20 eV, at Γ. Spin–orbit coupling, which is left out, may narrow this gap. In our tests on 186 insulators with lead, pooled over methods from PBE and r²SCAN to hybrids and G₀W₀, it took 0.3 eV off the gap in the median, and up to 1.4. Here k is in the reciprocal axes of the conventional cell."]}, "run_times": {"this_calculation": ["revPBE single point, 2 runs (spin-polarised): 4 s (6 atoms, 32 k-points) and 14 s (12 atoms, 45 k-points) on 4 vCPUs (AMD EPYC).", "revPBE relaxation, unconverged (12 atoms, 45 k-points, 30 steps): 3.3 min on 4 vCPUs (Intel Xeon).", "revPBE relaxation, 4 runs: from 3 s (6 atoms, 32 k-points, 2 steps) to 32 s (12 atoms, 24 k-points, 9 steps) on 4 vCPUs (AMD EPYC), summing to 63 s.", "revPBE relaxation (12 atoms, 64 k-points, 2 steps): 18 s on 16 vCPUs (Intel Xeon).", "revPBE single point with band energies, 3 runs (6 atoms, 32 k-points): from 2 s (bands at 6 k-points) to 5 s (bands at 56 k-points) on 4 vCPUs (AMD EPYC), summing to 10 s.", "Together these used 24 vCPU-minutes."]}}